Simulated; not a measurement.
{"material": "amorphous Co₈₁Sc₁₂B₇", "nominal_atomic_percent": {"B": 7.0, "Co": 81.0, "Sc": 12.0}, "how_its_cells_were_made": "The learned potential PET-OMat-S 1.0 cooled 4 melts of about 100 atoms (starting temperature 2700 to 3100 K) at 74 to 84 K/ps, with its pressure corrected to DFT's, to 45% of their starting temperature, and then to 300 K in a few ps. VASP, in r²SCAN at one k-point, with collinear spin from a ferromagnetic start, then relaxed each glass's atoms and volume at 0 K. So fast a quench leaves more disorder than a real glass has, and the composition may really crystallise or unmix.", "cell": "Number 3 of 4. One cell's values scatter about the glass's.", "atoms_in_the_cell": {"B": 7, "Co": 81, "Sc": 12}, "structure": {"method": "A learned potential's quench, relaxed in r²SCAN by VASP.", "cubic_cell_side_angstrom": 10.579, "positions_angstrom": {"B": [[3.96, 6.53, 8.5], [5.88, 1.42, 6.52], [2.96, 5.68, 7.36], [5.39, 0.95, 1.48], [3.66, 2.02, 8.41], [2.84, 9.72, 6.9], [1.1, 5.38, 4.99]], "Co": [[7.46, 5.83, 6.12], [6.38, 7.85, 0.06], [5.72, 10.21, 9.86], [1.93, 9.01, 5.15], [4.69, 6.13, 10.33], [7.79, 1.66, 6.83], [7.89, 10.37, 5.26], [5.55, 7.04, 2.2], [9.91, 0.82, 6.73], [4.58, 4.44, 8.15], [7.62, 8.59, 8.77], [0.03, 2.47, 0.55], [8.54, 2.22, 2.25], [6.6, 8.97, 3.85], [2.08, 0.04, 3.08], [2.14, 5.55, 9.3], [0.7, 7.0, 0.46], [3.5, 4.0, 10.35], [8.67, 7.15, 10.4], [6.8, 8.15, 6.48], [2.54, 7.78, 7.46], [0.25, 7.63, 6.11], [2.1, 2.18, 9.79], [6.09, 6.96, 4.61], [2.66, 7.64, 9.83], [3.04, 4.47, 5.79], [6.5, 2.26, 4.75], [4.36, 5.76, 4.0], [4.18, 2.43, 6.32], [4.71, 6.42, 6.52], [2.56, 6.76, 5.22], [9.54, 0.5, 0.43], [0.89, 4.62, 0.75], [6.13, 2.78, 2.01], [0.85, 9.78, 7.04], [9.52, 5.96, 1.68], [3.7, 10.56, 1.33], [7.9, 7.62, 2.26], [6.08, 9.59, 1.68], [10.12, 9.64, 4.69], [8.56, 7.75, 4.8], [8.04, 9.42, 0.36], [8.63, 9.89, 2.81], [3.24, 0.31, 5.24], [5.71, 4.32, 5.93], [4.46, 1.12, 3.36], [1.97, 8.85, 1.18], [5.93, 3.93, 10.18], [6.85, 0.78, 3.04], [8.58, 0.12, 8.76], [0.44, 3.72, 9.03], [4.52, 1.87, 10.43], [10.17, 8.86, 1.34], [9.03, 1.62, 4.5], [4.4, 0.25, 7.41], [5.55, 10.58, 5.13], [10.49, 0.91, 2.68], [9.06, 6.98, 7.52], [10.31, 5.94, 9.27], [0.96, 5.64, 7.1], [0.31, 0.99, 8.97], [4.25, 8.47, 0.6], [9.03, 9.21, 6.89], [4.6, 3.44, 3.9], [9.2, 4.68, 7.61], [9.69, 5.6, 5.35], [8.32, 3.64, 5.56], [0.86, 0.91, 4.92], [5.67, 2.04, 8.41], [6.62, 10.26, 7.48], [2.07, 1.25, 7.21], [4.93, 8.33, 8.55], [2.42, 3.57, 7.86], [7.14, 3.7, 7.9], [2.57, 2.41, 4.53], [4.46, 8.7, 6.1], [4.83, 4.61, 1.79], [6.9, 5.69, 0.87], [9.14, 2.46, 8.51], [2.32, 4.64, 3.57], [1.22, 0.34, 0.76]], "Sc": [[7.26, 1.57, 10.53], [3.93, 8.72, 3.43], [10.56, 8.81, 9.23], [10.48, 3.82, 3.18], [8.71, 4.24, 10.51], [2.88, 6.22, 1.62], [6.64, 6.14, 8.57], [2.67, 2.54, 1.88], [0.4, 3.23, 6.21], [0.4, 7.35, 3.41], [2.89, 10.23, 9.35], [7.3, 4.9, 3.43]]}}, "density": {"method": "The volume that VASP's r²SCAN gave after the learned potential's quench.", "known_error": "Against 31 measured amorphous metals it was 3% high on average, and its root-mean-square error in a change was 9%.", "g_per_cm3": 7.56}}